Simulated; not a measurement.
{"formula": "Ag2Zn8Al", "space_group": "C2/m", "property": "electric field gradients and quadrupole couplings", "method": {"name": "r²SCAN", "program": "dft", "known_error": "In our tests on 74 crystals, 83 quadrupole couplings of various elements lay typically 10% from the measured ones, and within 25% four times in five, though small ones can be far off."}, "notes": ["The gradients are for atoms at rest. Vzz is the tensor's principal value of largest size. A coupling is the size of eQVzz/h, for the isotope's tabulated quadrupole moment Q (Stone, IAEA, INDC(NDS)-0833, 2021). A site's number counts its element's sites in the structure's order.", "At Ag, Zn1, Zn2, Zn3 and Zn4, a coarser mesh of k-points may change the gradient by up to a quarter, or by 0.04 × 10²¹ V/m² where it is small."], "caution": "Some of these results are doubtful; see the notes after them.", "structure": {"cell": {"a": 13.944, "b": 3.875, "c": 6.256, "beta": 103.95}, "sites": [["Ag", "4i", 0.2756, 0, 0.3549], ["Zn", "4i", 0.0881, 0, 0.451], ["Zn", "4i", 0.178, 0, 0.9086], ["Zn", "4i", 0.3639, 0, 0.8241], ["Zn", "4i", 0.4599, 0, 0.2736], ["Al", "2a", 0, 0, 0]], "relaxed_in": "r²SCAN", "starting_structure": "a calculated one from the Alexandria database"}, "values": {"sites": {"Ag": {"Vzz_1e21_V_per_m2": -1.12, "asymmetry": 0.07}, "Zn1": {"Vzz_1e21_V_per_m2": -1.16, "asymmetry": 0.54, "isotope": "67Zn", "quadrupole_coupling_size_MHz": 3.41, "highest_NQR_line_MHz": 0.973}, "Zn2": {"Vzz_1e21_V_per_m2": -1.09, "asymmetry": 0.54, "isotope": "67Zn", "quadrupole_coupling_size_MHz": 3.23, "highest_NQR_line_MHz": 0.921}, "Zn3": {"Vzz_1e21_V_per_m2": 1.15, "asymmetry": 0.47, "isotope": "67Zn", "quadrupole_coupling_size_MHz": 3.38, "highest_NQR_line_MHz": 0.975}, "Zn4": {"Vzz_1e21_V_per_m2": 1.16, "asymmetry": 0.78, "isotope": "67Zn", "quadrupole_coupling_size_MHz": 3.43, "highest_NQR_line_MHz": 0.94}, "Al": {"Vzz_1e21_V_per_m2": 0.6, "asymmetry": 0.73, "Vzz_axis": "at 74° to its shortest bond (to Zn)", "isotope": "27Al", "quadrupole_coupling_size_MHz": 2.14, "highest_NQR_line_MHz": 0.592}}}, "ground_state": {"method": "r²SCAN", "program": "dft", "energy_above_hull_meV_per_atom": 48, "magnetic_order": "none"}, "notes_on_the_results": {"notes": ["At Al, a coarser mesh of k-points changes the gradient by 7%.", "By Löwdin's projections, Al's p orbital along the axis of Vzz holds 1.15 electrons, and the two across it 1.17 each on average. These counts move charge from anions to cations, so they compare only between sites with like neighbours, and to about 0.03 electron. In our tests an imbalance of under 0.2 electron followed the gradient poorly."]}, "run_times": {"this_property": ["r²SCAN single point with electric field gradients, 2 runs (11 atoms): 15 s (600 k-points) and 21 s (1,152 k-points) on 16 vCPUs (AMD EPYC).", "r²SCAN single point (11 atoms, 600 k-points): 22 s on 16 vCPUs (AMD EPYC).", "Together these used 15 vCPU-minutes."]}}